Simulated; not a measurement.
{"formula": "Ta4Pt5Zn", "space_group": "P4/mmm", "property": "Bader charges", "method": {"name": "r²SCAN, with Bader's analysis of the density", "program": "our DFT code", "known_error": "In our tests on over 100 crystals, our DFT code's and VASP's mean charges of an element differed by 0.01 e in the median, and by about 0.3 e at most, in perchlorates, where our DFT code's match a calculation with all the electrons."}, "notes": ["Sites are numbered by element in the order of the structure's list, and are given only where an element's atoms differ by 0.05 e or more.", "A Bader charge is not an oxidation state: in a salt it's usually smaller, and in an alloy it also counts how the atoms share the space.", "Our own script averages the atoms' charges, and gives any maximum of the density on a bond between two like atoms of a non-metal or metalloid to those atoms.", "Electrons between the atoms, as in an electride, count as an atom's unless the density has a maximum there.", "The values leave out spin–orbit coupling."], "structure": {"cell": {"a": 2.816, "c": 19.848}, "sites": [["Ta", "2g", 0, 0, 0.1029], ["Ta", "2g", 0, 0, 0.3088], ["Pt", "1c", 0.5, 0.5, 0], ["Pt", "2h", 0.5, 0.5, 0.2062], ["Pt", "2h", 0.5, 0.5, 0.4083], ["Zn", "1b", 0, 0, 0.5]], "relaxed_in": "r²SCAN", "starting_structure": "a calculated one from the Alexandria database"}, "values": {"mean_charges_e": {"Ta": 1.2, "Pt": -1.07, "Zn": 0.56}, "charges_of_unlike_sites_e": {"Ta1": 1.18, "Ta2": 1.23, "Pt1": -1.18, "Pt2": -1.18, "Pt3": -0.92}, "mean_basin_volumes_Å3": {"Ta": 13.3, "Pt": 18.7, "Zn": 10.6}}, "ground_state": {"method": "r²SCAN", "program": "our DFT code", "energy_above_hull_meV_per_atom": 0, "magnetic_order": "none"}, "run_times": {"this_property": ["Our DFT code, r²SCAN single point with Bader charges (10 atoms, 676 k-points): 32 s on 4 vCPUs (AMD EPYC)."]}}